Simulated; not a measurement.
{"step": "CHCCHCC* → CHCC* + CHC*", "face": "NiAl(100)", "about": "Part of a network of reactions for the thermal atomic layer deposition of NiAl on itself. The slab was cut from the crystal at rev-vdW-DF2's lattice (a = 2.881 Å), and is 8.6 Å thick, with its lowest 57% of atoms held and Al outermost. In rev-vdW-DF2 its surface energy is 26% above that of the lowest face that was tried, (110), at chemical potentials midway between those of the film's equilibria with its two neighbouring solids. In rev-vdW-DF2's tests of this slab with Cl, CO and an adatom, a finer k-mesh than the energies' moved an energy of adsorption by up to 0.02 eV (1.4%), a wider cell (where the site was the same) by 0.007 eV (0.4%), and more held layers by 0.03 eV (1.9%), where the percentages are of those energies' mean size.", "method": "Plane-wave PAW DFT in our DFT code. rev-vdW-DF2 made the structures and vibrations, from starts that learned potentials proposed, and r²SCAN+rVV10, optB88-vdW and RPBE are single points on those structures. optB88-vdW is close kin to rev-vdW-DF2, so their agreement shows little, and RPBE has no dispersion, so it binds large fragments too weakly. A star marks what is adsorbed. Each fragment is alone in its cell on a clean face, where a film that grows is crowded and rough. Energies are electronic, with no zero-point energy unless they say so. The slab is Al48Ni36, with its lowest 48 atoms held, in a cell of 1.00 nm² by 25 Å, with a dipole correction. Its k-mesh is 2×2 shifted for structures and 3×3 shifted for energies, which are extrapolated from a Gaussian smearing of 0.2 eV. Each energy had a search for lower electronic states. rev-vdW-DF2's also tested for a magnet, and the other methods have spin only where it found one. Wavenumbers are with the slab held still, so by the reduced mass the stretch of a bond to one of its atoms is too low, by up to about half where that atom is much the lighter. Reactants and products are each at their lowest found, and apart, from runs that aren't among those timed here. Atoms count as bonded within 1.22 times the sum of their covalent radii plus 0.1 Å, and hollows of different stacking aren't told apart.", "search": "The learned potential PET-MAD began 18 scans and 40 guesses with the bonds half made, and refined the lowest, which it also tried at 24 other places. Another learned potential climbed from 32 copies of the lowest tops. DFT tried 1 of the lowest paths, and a lower one may exist. Moves between sites and conformers are taken to be faster than the step. One calculator jumped between all these structures, which is the likely cause of any warning on its trajectory's energy.", "known_errors": ["Against 15 barriers of small molecules on Ru, Rh, Ir and NiAl, derived from measurements (three are those of functionals that match molecular beams, one of them RPBE), the mean absolute error was 0.41 eV (46% of the mean size) in rev-vdW-DF2, 0.50 (55%) in r²SCAN+rVV10, 0.35 (39%) in optB88-vdW and 0.16 (18%) in RPBE. On average rev-vdW-DF2 put the 7 from the gas 0.56 eV (77%) too low, the 5 splittings on the surface 0.29 eV (31%) too low and the 3 recombinations 0.28 eV (22%) too high. In rev-vdW-DF2, 29 differences between them of over 0.2 eV (0.87 on average) were 58% off, and 86% had the right sign. So rev-vdW-DF2 missed our pass mark (0.2 eV and 25%, with differences under 50% off and 85% right in sign). RPBE met it. Trends between faces are barely tested. No measured case had a halogen, a precursor or a large ligand, or was on Mo or a silicide.", "A random 162 steps were searched again on PET-MAD alone, about three times as hard and from another seed. In rev-vdW-DF2 its top was over 0.1 eV lower (about 14% of a typical barrier) in 24, and that much higher in 11. Only 10 of the lower ones were converged saddles that lead to the products, and those were at most 0.5 eV lower.", "As a test of the program alone, VASP made r²SCAN+rVV10 single points on the same structures for 1099 steps of smaller fragments without spin. Its barriers differed from our DFT code's by a mean 0.004 eV (0.6% of their mean size), and by at most 0.03."], "outcome": "The top is a saddle that was converged on DFT's forces, with a negative curvature along its mode. DFT relaxations from its two sides gave the structures before and after it. Those could stop at 0.05 eV/Å, so either may be a shelf and no true minimum.", "top_above_the_reactants_eV": {"rev-vdW-DF2": 1.41, "r²SCAN+rVV10": 1.39, "optB88-vdW": 1.41, "RPBE": 1.58, "range": "0.19 eV, 13% of their mean size (0.02 eV without RPBE)"}, "reaction_energy_eV": {"rev-vdW-DF2": -0.02, "r²SCAN+rVV10": -0.12, "optB88-vdW": -0.05, "RPBE": 0.13, "range": "0.25 eV, of values near zero (0.10 eV without RPBE)", "signs": "differ, but only by RPBE's"}, "rates": {"about": "By transition-state theory, at kT/h over the highest in free energy of the top and the two sides, with no tunnelling, diffusion or count of equivalent paths. Where two fragments meet, a constant is per site, and is to be multiplied by both coverages. The adsorbate's atoms vibrate harmonically on a rigid slab, with imaginary modes and those under 50 cm⁻¹ raised to that, which understates the entropy of what is loosely bound.", "°C": [200, 300, 400], "forward": {"rev-vdW-DF2_zero_point_change_to_the_top_eV": -0.07, "rev-vdW-DF2_prefactor_over_the_top_at_300_°C_per_s": "4.1e+12", "log10_rate_constant_per_s": {"rev-vdW-DF2": [-1.7, 0.8, 2.6], "r²SCAN+rVV10": [-1.5, 1.0, 2.8], "optB88-vdW": [-1.7, 0.8, 2.6], "RPBE": [-3.5, -0.6, 1.4], "range": [2.0, 1.6, 1.4], "range_without_RPBE": [0.2, 0.2, 0.2]}}, "backward": {"rev-vdW-DF2_zero_point_change_to_the_top_eV": -0.02, "rev-vdW-DF2_prefactor_over_the_top_at_300_°C_per_s": "9.6e+12", "log10_rate_constant_per_s": {"rev-vdW-DF2": [-2.1, 0.6, 2.5], "r²SCAN+rVV10": [-2.9, -0.1, 1.9], "optB88-vdW": [-2.4, 0.3, 2.2], "RPBE": [-2.3, 0.4, 2.3], "range": [0.8, 0.7, 0.6], "range_without_RPBE": [0.8, 0.7, 0.6]}}}, "in_rev-vdW-DF2": {"apart": {"CHCCHCC*": "C to 2 Al (×3)", "CHC*": "C to 4 Al and 1 Ni; C to 2 Al", "CHCC*": "C to 2 Al (×2)"}, "along_the_path": {"before": {"eV_against_the_top_on_the_structures_mesh": -1.4, "parting_C3–C5_Å": 1.42, "bonded": "C to 2 Al (×3)"}, "top": {"eV_against_the_top_on_the_structures_mesh": 0.0, "parting_C3–C5_Å": 2.31, "bonded": "C to 2 Al (×2); C to 1 Al; C to 3 Al and 1 Ni"}, "after": {"eV_against_the_top_on_the_structures_mesh": -0.08, "parting_C3–C5_Å": 2.87, "bonded": "C to 2 Al (×2); C to 1 Al (×2); C to 4 Al and 1 Ni"}}, "at_the_top": {"bonds_to_the_slab_Å": {"C1–Al(s)": [1.99, 2.03], "C3–Al(s)": [2.0], "C5–Al(s)": [1.93, 2.26, 2.3], "C5–Ni(s)": [2.27], "C6–Al(s)": [2.02, 2.06]}, "own_bonds_Å": {"C1–C2": 1.3, "C2–C3": 1.33, "C3–H4": 1.09, "C5–C6": 1.43, "C6–H7": 1.1}, "bader_charge_e": -4.16, "bader_charges_e": {"C1": -1.1, "C2": -0.38, "C3": -0.52, "H4": 0.07, "C5": -1.2, "C6": -1.08, "H7": 0.04}, "work_function_eV": {"clean": 4.22, "with_it": 4.37}, "d_band_centre_of_the_bonded_atoms_when_clean_eV": -1.98, "largest_move_of_a_slab_atom_Å": 0.16, "wavenumbers_cm-1": "234i 168 205 265 319 370 400 423 441 495 516 569 633 720 948 1011 1152 1198 1747 2974 3105", "structure_Å": "C1 0.00 0.00 1.49; C2 1.19 -0.15 1.98; C3 2.51 -0.35 1.99; H4 3.18 -0.48 2.83; C5 2.91 -2.31 0.84; C6 4.11 -2.81 1.42; H7 4.18 -3.02 2.50; Al(s) 0.40 1.36 0.03; Al(s) -1.08 -0.96 0.12; Al(s) 2.94 -0.20 0.04; Ni(s) 3.28 -2.20 -1.39; Al(s) 3.79 -4.27 0.01; Al(s) 1.22 -2.67 -0.02; Al(s) 5.37 -1.94 0.10"}}, "run_times": ["a search for a fragment's poses with the learned potential PET-MAD (91 atoms): 716 s on 16 vCPUs (Intel Xeon).", "a search for a step's saddles with the learned potential PET-MAD (91 atoms): 1,455 s on 16 vCPUs (Intel Xeon).", "rev-vdW-DF2 search for a saddle and its ends in our DFT code, with the learned potential PET-MAD choosing the steps (91 atoms): 543 s on 16 vCPUs (Intel Xeon).", "rev-vdW-DF2 relaxation of a slab in our DFT code (84 atoms): 53 s on 16 vCPUs (Intel Xeon).", "rev-vdW-DF2 single point on a slab in our DFT code, with a search for lower electronic states, 3 runs (84 to 91 atoms): 25 to 570 s each on 16 vCPUs (AMD EPYC, Intel Xeon).", "r²SCAN+rVV10 single point on a slab in our DFT code, with a search for lower electronic states, 2 runs (84 to 91 atoms): 138 to 214 s each on 16 vCPUs (AMD EPYC, Intel Xeon).", "optB88-vdW single point on a slab in our DFT code, with a search for lower electronic states, 2 runs (84 to 91 atoms): 37 to 51 s each on 16 vCPUs (AMD EPYC, Intel Xeon).", "RPBE single point on a slab in our DFT code, with a search for lower electronic states, 2 runs (84 to 91 atoms): 39 to 58 s each on 16 vCPUs (AMD EPYC, Intel Xeon).", "searches for saddles and their ends with a learned potential, and not DFT (91 atoms): 16 s on one shared H100.", "rev-vdW-DF2 force constants of an adsorbate by finite differences in our DFT code, 2 runs (91 atoms): 180 to 539 s each on 16 vCPUs (AMD EPYC, Intel Xeon)."]}